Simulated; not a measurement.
{"formula": "Ti2CuAu", "space_group": "P4/mmm", "property": "altermagnetism and spin splitting", "method": {"name": "r²SCAN", "program": "dft", "known_error": "Its classing of a given order agreed with a second analysis for all 137 antiferromagnets in our tests, so it is as sure as the calculated order and structure."}, "notes": ["The values leave out spin–orbit coupling.", "The remaining notes are on the crystal's structure and ground state.", "r²SCAN can give a metal moments that are too large, or that the real one lacks, and can choose the wrong order."], "values": {"is_altermagnet": false, "largest_spin_moment_within_a_sphere_μB": 0.75}, "structure": {"cell": {"a": 3.952, "c": 3.972}, "sites": [["Ti", "2e", 0, 0.5, 0.5], ["Cu", "1a", 0, 0, 0], ["Au", "1c", 0.5, 0.5, 0]], "relaxed_in": "r²SCAN", "starting_structure": "a calculated one from the Alexandria database"}, "ground_state": {"method": "r²SCAN", "program": "dft", "energy_above_hull_meV_per_atom": 50, "magnetic_order": "antiferromagnetic"}, "notes_on_the_results": {"notes": ["In the calculated order, spins are parallel out to 3.95 Å, and opposed in all of the Ti–Ti pairs at 3.97 Å and in all at 4.86 Å. The real crystal's pattern can be another.", "It isn't an altermagnet, since a translation takes one spin's atoms to the other's, which makes the two spins' bands the same at every k-point. None of the orders that were searched is one.", "The remaining notes are on the crystal's structure and ground state.", "Another structure of this formula, one from OQMD in space group P4mm, lies 44 meV per atom below the crystal."]}}